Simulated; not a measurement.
{"material": "amorphous Al₅₀B₅₀ oxide", "nominal_atomic_percent": {"Al": 20.0, "B": 20.0, "O": 60.0}, "how_its_cells_were_made": "The learned potential PET-MAD-S 1.6 cooled 6 melts of about 100 atoms (starting temperature 3200 to 3600 K) at 88 to 99 K/ps, with its pressure corrected to DFT's, to 45% of their starting temperature, and then to 300 K in a few ps. VASP, in r²SCAN+rVV10 without spin, then relaxed each glass's atoms and volume at 0 K. Springs kept the hot anions from pairing. So fast a quench leaves more disorder than a real glass has, and the composition may really crystallise or unmix.", "cell": "Number 4 of 6. One cell's values scatter about the glass's.", "atoms_in_the_cell": {"Al": 20, "B": 20, "O": 60}, "structure": {"method": "A learned potential's quench, last relaxed in r²SCAN+rVV10 by our DFT code.", "cubic_cell_side_angstrom": 10.319, "positions_angstrom": {"Al": [[2.3, 3.26, 7.26], [10.05, 9.71, 6.82], [7.45, 9.12, 3.04], [5.68, 6.66, 2.22], [7.69, 4.81, 5.96], [9.71, 6.71, 2.61], [1.65, 9.36, 1.16], [2.83, 9.36, 6.12], [7.22, 5.03, 8.72], [2.41, 6.35, 2.28], [7.82, 2.79, 4.1], [6.34, 7.71, 5.34], [1.0, 7.14, 5.14], [3.51, 7.93, 10.05], [5.43, 9.77, 7.93], [7.05, 3.96, 0.97], [4.49, 2.91, 9.21], [7.78, 0.79, 1.11], [0.01, 4.92, 7.63], [6.01, 8.83, 0.11]], "B": [[9.49, 5.47, 10.29], [9.92, 0.22, 9.9], [9.73, 9.62, 2.23], [9.82, 2.39, 6.29], [4.32, 4.34, 2.73], [1.15, 9.29, 8.67], [5.4, 3.9, 6.99], [3.57, 6.53, 5.38], [3.79, 1.09, 1.41], [1.13, 9.62, 4.19], [1.6, 2.05, 9.67], [8.94, 7.17, 6.32], [6.93, 7.93, 8.23], [6.06, 1.65, 7.15], [2.99, 4.0, 4.77], [7.79, 4.89, 3.15], [2.73, 5.46, 8.8], [6.95, 0.36, 5.27], [5.32, 2.26, 1.59], [2.09, 4.16, 0.47]], "O": [[7.27, 6.79, 8.82], [6.01, 3.99, 9.64], [3.2, 6.7, 8.86], [6.96, 5.49, 2.06], [8.87, 5.63, 3.61], [10.21, 9.63, 0.83], [7.82, 6.63, 5.75], [2.6, 2.23, 8.69], [6.16, 8.17, 7.11], [6.98, 1.33, 4.36], [8.91, 8.38, 6.83], [5.24, 3.68, 1.98], [4.56, 9.26, 9.48], [1.86, 4.92, 1.53], [0.07, 5.41, 9.29], [2.27, 10.11, 4.64], [1.5, 9.37, 7.32], [3.57, 3.63, 3.58], [9.05, 8.36, 2.66], [6.72, 0.54, 6.64], [6.05, 2.8, 6.43], [0.38, 3.19, 7.05], [1.06, 6.76, 3.41], [10.09, 9.54, 8.75], [1.44, 2.97, 0.35], [2.57, 3.05, 5.57], [2.76, 0.34, 1.26], [6.34, 7.73, 3.42], [2.62, 7.83, 1.39], [2.85, 5.37, 5.08], [10.18, 6.39, 6.29], [0.32, 8.85, 5.06], [1.93, 8.9, 9.68], [6.66, 2.11, 1.11], [6.97, 9.13, 8.98], [2.65, 7.57, 5.67], [4.27, 9.93, 6.67], [8.55, 4.7, 7.5], [7.14, 9.39, 4.84], [4.16, 5.74, 2.61], [8.74, 0.89, 10.03], [8.14, 3.55, 2.53], [3.07, 4.53, 9.83], [6.99, 4.39, 4.37], [6.17, 5.0, 7.04], [9.72, 6.31, 0.98], [0.76, 9.7, 2.86], [5.19, 7.41, 0.72], [8.31, 4.68, 10.19], [0.8, 1.01, 9.6], [6.76, 9.65, 1.44], [5.45, 1.44, 8.34], [4.73, 1.24, 2.4], [9.83, 1.04, 6.33], [4.2, 3.74, 7.59], [4.28, 2.08, 0.47], [4.86, 6.72, 5.28], [8.74, 0.3, 2.56], [8.93, 3.09, 5.46], [1.94, 4.97, 7.74]]}}, "density": {"method": "The volume that VASP's r²SCAN+rVV10 gave after the learned potential's quench.", "known_error": "It was 4% from the measured density (root mean square) in 45 oxide glasses and dense films.", "g_per_cm3": 2.59}, "thermal_conductivity": {"method": "Calculated by the harmonic theory of Allen and Feldman, in r²SCAN+rVV10 without spin, by our plane-wave PAW DFT code. That relaxed the cell's atoms again at its volume, to 0.003 eV/Å, and found its force constants by perturbation theory, at 500 eV and Γ. They were interpolated to 4×4×4 wavevectors, with the long-ranged forces of the Born charges. A mode's diffusivity sums its couplings to the others by the heat flux, and we gave that sum's delta function a Gaussian's standard deviation of 1.8 meV, which is four spacings of the lower half of the modes. The modes have Bose–Einstein statistics, and the structure is frozen at every temperature. Anharmonicity, the long free paths of sound waves, any electrons' heat and a film's interfaces are left out.", "known_error": "It usually reads low, and it failed its check on films. For about 55 bulk oxide glasses at room temperature, it gave a median 0.8 of the measured value, and 0.65 to 1.1 for eight in ten. About a quarter of those were measured as diffusivities, which we multiplied by our own heat capacities. For 19 oxide and nitride films the median was 0.8 too, but that range was 0.5 to 1.6, and it predicted the changes between one laboratory's films no better than assuming none. In–Zn and In–Ga–Zn oxides read 0.45 to 0.75, and no oxide of Hf or Zr could be checked. Other temperatures are nearly unchecked, and the cold values can be much lower still, as Si₃N₄'s was at 100 K.", "at_300_k_w_per_m_k": 0.976, "along_x_y_and_z_at_300_k_w_per_m_k": [0.958, 0.947, 1.02], "by_temperature_w_per_m_k": {"100 K": 0.427, "150 K": 0.632, "200 K": 0.782, "250 K": 0.893, "300 K": 0.976, "400 K": 1.09, "500 K": 1.16, "600 K": 1.2}}, "dielectric_response": {"method": "Perturbation theory in r²SCAN+rVV10 by our DFT code, on a shifted 2×2×2 mesh, with the ions' part from the harmonic modes at Γ. One soft mode can dominate that part in a cell.", "known_error": "These weren't themselves checked against measurements. In 356 oxide cells both constants were a median 2% above those of a method in VASP, whose static constant erred by about 25% against measured oxides. That one was 1.6 to 1.8 times too high for five of nine films with much La or Zr, and only 0.4 to 0.6 of the four highest measured constants, those of Nb₂O₅, SrTa₂O₆, LaLuO₃ and a bismuth borate.", "electronic_dielectric_constant": 2.52, "static_dielectric_constant": 6.34, "mean_born_charges_e": {"Al": 2.81, "B": 2.22, "O": -1.68}}, "run_times": ["r²SCAN+rVV10 relaxation, perturbation theory with a field and Allen–Feldman sums in our DFT code (100 atoms): 342 s on 16 vCPUs (AMD EPYC)."]}